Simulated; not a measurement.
{"formula": "Y8As4Se3", "space_group": "C2/m", "property": "relaxed structure and formation energy", "method": {"name": "r²SCAN+rVV10", "program": "dft"}, "notes": ["A learned potential took the relaxation's first steps, and DFT finished it. No distortion of lower symmetry was looked for, except any that an order of spins or orbitals brings, so the crystal may be unstable against one.", "The hull is built from a list of measured and predicted phases of these elements, in the same method. Most of those were relaxed by a learned potential and then loosely by DFT, which in a few left the potential's cell as it was.", "In our tests the cohesive energies of 22 transition metals missed by 0.4 eV per atom on average, and a compound carries its elements' errors in proportion.", "The states at the Fermi level are averaged over about 0.1 eV.", "A label such as Y1 counts that element's sites, in the structure's order.", "The formation energy is relative to hcp Y (ferromagnetic in r²SCAN+rVV10, unlike the real metal; the moments lower that metal by about 40 meV per Y atom), grey As and trigonal Se.", "Our list of phases has no other structure of this formula, so none was compared."], "values": {"formation_energy_eV_per_atom": -1.82, "energy_above_hull_meV_per_atom": 39, "cohesive_energy_eV_per_atom": 5.49, "band_gap_eV": 0.0, "states_at_fermi_level_per_eV_per_atom": 0.44, "unenhanced_sommerfeld_coefficient_mJ_per_K2_per_mol_of_atoms": 1.05, "density_g_per_cm3": 5.48, "volume_Å3_per_atom": 25.22, "magnetic_order": "none", "dimensions_of_bonding": 3, "is_polar": false, "nearest_neighbours_Å": {"Y–As": 2.82, "Y–Se": 2.87}, "neighbours": {"Y1": "3 As (1 at 2.85 and 2 at 2.86 Å) and 2 Se at 2.88 Å [YAs₃Se₂ square pyramid]", "Y2": "3 As (1 at 2.82 and 2 at 2.88 Å) and 3 Se (2 at 2.87 and 1 at 2.92 Å) [YAs₃Se₃ octahedron]", "Y3": "2 As at 2.82 and 2.83 Å and 3 Se (2 at 2.87 and 1 at 2.90 Å) [YAs₂Se₃ square pyramid]", "Y4": "4 As (1 at 2.85 and 3 at 2.87 Å) and 1 Se at 2.91 Å [YAs₄Se square pyramid]", "As1 and As2": "6 Y at 2.82 to 2.87 Å", "As3": "6 Y (2 at 2.86, 2 at 2.87 and 2 at 2.88 Å)", "Se1": "6 Y (2 at 2.90, 2 at 2.91 and 2 at 2.92 Å)", "Se2": "6 Y (4 at 2.87 and 2 at 2.88 Å)"}, "shortest_distances_of_other_pairs_Å": {"Y–Y": 3.97}, "lowest_mixture_of_other_formulas": [{"formula": "Y2AsSe", "space_group": "I4_1/amd", "share_of_atoms": 0.533, "formation_energy_eV_per_atom": -2.007, "structure_is_by_analogy": true}, {"formula": "Y3As2Se", "space_group": "Immm", "share_of_atoms": 0.4, "formation_energy_eV_per_atom": -1.972, "structure_is_from": "OQMD"}, {"formula": "Y", "share_of_atoms": 0.067}], "energy_above_that_mixture_meV_per_atom": 39}, "structure": {"cell": {"a": 11.459, "b": 11.478, "c": 8.106, "beta": 134.8}, "sites": [["Y", "4g", 0, 0.248, 0], ["Y", "4h", 0, 0.2541, 0.5], ["Y", "4i", 0.248, 0, 0.4901], ["Y", "4i", 0.2529, 0, 0.0052], ["As", "2a", 0, 0, 0], ["As", "2d", 0, 0.5, 0.5], ["As", "4e", 0.25, 0.25, 0], ["Se", "2c", 0, 0, 0.5], ["Se", "4f", 0.25, 0.25, 0.5]], "relaxed_in": "r²SCAN+rVV10", "before_relaxation": {"source": "a calculated one from the Alexandria database", "space_group": "C2/m", "cell": {"a": 11.53, "b": 11.551, "c": 8.153, "beta": 134.84}, "sites": [["Y", "4g", 0, 0.2475, 0], ["Y", "4h", 0, 0.2541, 0.5], ["Y", "4i", 0.2488, 0, 0.4915], ["Y", "4i", 0.2522, 0, 0.0051], ["As", "2a", 0, 0, 0], ["As", "2d", 0, 0.5, 0.5], ["As", "4e", 0.25, 0.25, 0], ["Se", "2c", 0, 0, 0.5], ["Se", "4f", 0.25, 0.25, 0.5]]}}, "notes_on_the_results": {"notes": ["Through its 2 to 4 As and 1 to 3 Se, each Y shares edges with 8 to 12 Y, and corners with 6 to 9 Y (Y–As/Se–Y 90 to 180°).", "No lower state came from starting with parallel spins."], "on_the_method": {"known_error": "On compounds with a large volume per atom in our tests, it missed measured formation enthalpies by 0.06 eV per atom and volumes by 1.7% on average. Its competing phases and elements may have used any of our builds. Put on one zero, their energies agreed within 0.13 meV per atom in nine of ten, but about one magnetic run in fifty ended in another state."}}, "run_times": {"relaxation_and_ground_state": ["The learned potential PET-MAD, first guess at the structure, which DFT may not use (15 atoms): 14 s on 4 vCPUs (AMD EPYC).", "r²SCAN+rVV10 single point (15 atoms, 3×3×3 k-mesh, spin-polarised): 38 s on 4 vCPUs (Intel Xeon).", "r²SCAN+rVV10 single point, 4 runs (15 atoms): from 7 s (96 k-points, light settings) to 19 s (96 k-points, spin-polarised, light settings) on 16 vCPUs (AMD EPYC), summing to 55 s.", "r²SCAN+rVV10 relaxation (15 atoms, 5×5×5 k-mesh, 5 steps): 25 s on 16 vCPUs (AMD EPYC).", "r²SCAN+rVV10 single point with band energies (15 atoms, 5×5×5 k-mesh, bands at 150 k-points): 24 s on 16 vCPUs (AMD EPYC).", "Together these used 31 vCPU-minutes."]}}